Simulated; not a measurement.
{"formula": "CaMgZnF6", "space_group": "P-31c", "property": "electric field gradients and quadrupole couplings", "method": {"name": "r²SCAN", "program": "dft", "known_error": "In our tests on 74 crystals, 83 quadrupole couplings of various elements lay typically 10% from the measured ones, and within 25% four times in five, though small ones can be far off."}, "notes": ["The gradients are for atoms at rest. Vzz is the tensor's principal value of largest size. A coupling is the size of eQVzz/h, for the isotope's tabulated quadrupole moment Q (Stone, IAEA, INDC(NDS)-0833, 2021).", "The remaining notes are on the crystal's structure and ground state.", "The gap of a halide in r²SCAN is typically 25 to 35% too narrow, by our tests."], "structure": {"cell": {"a": 5.21, "c": 9.728}, "sites": [["Ca", "2b", 0, 0, 0], ["Mg", "2c", "1/3", "2/3", 0.25], ["Zn", "2d", "2/3", "1/3", 0.25], ["F", "12i", 0.0066, 0.3568, 0.1385]], "relaxed_in": "r²SCAN", "starting_structure": "a calculated one from the Alexandria database"}, "values": {"sites": {"Ca": {"Vzz_1e21_V_per_m2": -0.49, "asymmetry": 0.0, "isotope": "43Ca", "quadrupole_coupling_size_MHz": 0.485, "highest_NQR_line_MHz": 0.104}, "Mg": {"Vzz_1e21_V_per_m2": 0.34, "asymmetry": 0.0, "isotope": "25Mg", "quadrupole_coupling_size_MHz": 1.62, "highest_NQR_line_MHz": 0.487}, "Zn": {"Vzz_1e21_V_per_m2": 1.37, "asymmetry": 0.0, "Vzz_axis": "along c", "isotope": "67Zn", "quadrupole_coupling_size_MHz": 4.05, "highest_NQR_line_MHz": 1.21}, "F": {"Vzz_1e21_V_per_m2": -4.8, "asymmetry": 0.74}}}, "ground_state": {"method": "r²SCAN", "program": "dft", "energy_above_hull_meV_per_atom": 21, "magnetic_order": "none"}, "run_times": {"this_property": ["r²SCAN single point with electric field gradients (18 atoms, 196 k-points): 12 s on 4 vCPUs (AMD EPYC)."]}}